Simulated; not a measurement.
{"formula": "Li2AgHgF8", "space_group": "P-1", "property": "band gap", "method": {"name": "HSE06, without phonons or spin–orbit coupling, but for the values that name the coupling", "program": "dft", "known_error": "We have no test on such magnets, and in our tests on 44 magnetic insulators of 3d metals HSE06 missed the measured gap by 0.7 eV on average."}, "notes": ["Whether the gap is direct is judged in the zone of the magnetic cell, which is twice as large as the crystal's primitive cell and folds its bands.", "That is with the moments along c, and is only an estimate, since a magnet's band edges may be other states in the two methods.", "The remaining notes are on the crystal's structure and ground state.", "The crystal's structure is within 0.1 Å of space group C2/m.", "r²SCAN can choose the wrong magnetic order, or give one to a crystal that really has none."], "structure": {"cell": {"a": 4.64, "b": 4.649, "c": 7.078, "alpha": 84.74, "beta": 85.05, "gamma": 88.45}, "sites": [["Li", "2i", 0.5003, 0.505, 0.253], ["Ag", "1a", 0, 0, 0], ["Hg", "1b", 0, 0, 0.5], ["F", "2i", 0.2037, 0.2049, 0.779], ["F", "2i", 0.2166, 0.2167, 0.2672], ["F", "2i", 0.2988, 0.7028, 0.0011], ["F", "2i", 0.3165, 0.6831, 0.4994]], "relaxed_in": "r²SCAN", "starting_structure": "a calculated one from the Alexandria database"}, "values": {"band_gap_eV": 2.19, "gap_type": "indirect", "least_direct_gap_eV": 2.25, "band_gap_with_spin_orbit_eV": 2.17, "sizes_of_the_largest_moments_within_atomic_spheres_μB": {"Hg": 0.35, "F": 0.16}}, "ground_state": {"method": "r²SCAN", "program": "dft", "energy_above_hull_meV_per_atom": 16, "band_gap_eV": 0.87, "band_gap_with_spin_orbit_eV": 0.84, "magnetic_order": "antiferromagnetic"}, "notes_on_the_results": {"notes": ["The gap with spin–orbit coupling is HSE06's, less the 0.02 eV that the coupling takes from the gap in r²SCAN on this structure."]}, "run_times": {"this_property": ["HSE06 single point with band energies (24 atoms, 30 k-points, bands at 7 k-points, spin-polarised): 95 s on 16 vCPUs (Intel Xeon)."]}}